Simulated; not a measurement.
{"formula": "MnInF3", "space_group": "Ama2", "property": "effective masses", "method": {"name": "r²SCAN+U without spin–orbit coupling or phonons, as the bare bands' conductivity masses, averaged over each edge's carriers at 300 K", "program": "The DFT code and BoltzTraP2 26.3.1", "known_error": "We have no test on magnets, whose masses depend strongly on the functional and the U."}, "notes": ["A carrier's mass is the harmonic mean over directions.", "The distance to the next band is the least at one k-point, among the states within 0.1 eV of the edge.", "Spin–orbit coupling on its heavy atoms can change the masses markedly.", "The moments are held in their order, which a real crystal may have lost at 300 K. Another order, even of nearly the same energy, can halve or double a heavy mass.", "These masses can depend strongly on the U, and with the same U two codes differed by a quarter in one of our tests. Real carriers in such a crystal may hop as small polarons, which are left out.", "The remaining notes are on the crystal's structure and ground state.", "In our tests on five chlorides and bromides, the gap in r²SCAN with a U was up to 1.5 eV too narrow. We have tested no fluoride, whose gap may be several eV too narrow.", "r²SCAN+U can choose the wrong magnetic order, or give one to a crystal that really has none."], "caution": "The crystal's structure or ground state is in some doubt; see the notes after the results.", "values": {"electron_mass_mₑ": 0.6, "electron_masses_by_direction_mₑ": {"along c": 0.45, "along a": 0.68, "along b": 0.75}, "electron_density_of_states_mass_mₑ": 0.95, "effective_density_of_conduction_states_at_300_K_per_cm3": 2.3e+19, "distance_to_the_next_conduction_band_of_its_spin_eV": 0.58, "hole_mass_mₑ": 1.8, "hole_masses_by_direction_mₑ": {"along b": 1.2, "along a": 1.8, "along c": 3.5}, "hole_density_of_states_mass_mₑ": 2.7, "effective_density_of_valence_states_at_300_K_per_cm3": 1.1e+20, "distance_to_the_next_valence_band_of_its_spin_eV": 0.02}, "structure": {"cell": {"a": 4.039, "b": 13.65, "c": 6.732}, "sites": [["Mn", "4b", 0.25, 0.0995, 0], ["In", "4b", 0.25, 0.3737, 0.0018], ["F", "4b", 0.25, 0.1149, 0.2984], ["F", "4b", 0.25, 0.2266, 0.8555], ["F", "4b", 0.25, 0.4398, 0.4938]], "relaxed_in": "r²SCAN+U (U = 1.7 eV on Mn)", "starting_structure": "a calculated one from the Alexandria database"}, "ground_state": {"method": "r²SCAN+U", "program": "dft", "energy_above_hull_meV_per_atom": 126, "magnetic_order": "antiferromagnetic"}, "notes_on_the_results": {"notes": ["The magnetic cell is twice as large as the crystal's primitive cell. That folds the bands, so the next band can be the same one, brought from another wavevector.", "The remaining notes are on the crystal's structure and ground state.", "Another structure of this formula, one from the Materials Project in space group R3m, lies 72 meV per atom below the crystal."]}, "run_times": {"this_property": ["r²SCAN+U single point with band energies, 6 runs (20 atoms, 120 k-points, spin-polarised): from 16 s (bands at 2 k-points) to 1.8 min (bands at 276 k-points) on 16 vCPUs (AMD EPYC), summing to 7.3 min.", "BoltzTraP2, band interpolation and Boltzmann transport (20 atoms, 10 bands, 530 irreducible k-points): 6 s on 4 vCPUs (AMD EPYC).", "Together these used 2.0 vCPU-hours."]}}